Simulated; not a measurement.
{"series": "Knocking atoms off Si(111), with one H on each top Si atom, then modified (added HF: 2 in the cell, or 1.7 per nm²), along the normal", "what_changes": "the kicked atoms", "about": "These values are gathered from the members' own records, and the series may have further members that aren't given here. A pair of members is compared in the methods that have both. The methods disagree on it if two put it in opposite orders, each by more than any stated margin, and it's otherwise too close to tell if one is within that margin. Signs are counted likewise. A percentage is null where the mean size is within the margin. Agreement between methods doesn't show that they're right.", "quantities": [{"quantity": "the least kick that takes it off, in eV", "methods_and_checks": ["Molecular dynamics in r²SCAN in VASP, on few k-points, with each threshold found to within 3%. Where surfaces are compared, each has one site, chosen for its few bonds to the host, and beside a foreign atom if any is. It needn't be the easiest site. A group's atoms all get the same velocity, and the threshold for a recoil of just one of them could be quite different. A sample was searched again in other functionals. Three thresholds in r²SCAN were checked against electron-beam damage. A threshold's largest part is the energy to free an atom, which was checked by 24 elements' cohesive energies, without zero-point or spin–orbit terms. In r²SCAN those are a mean of 0.36 eV (6%) off, and the differences between elements 0.51 eV (25%), of which 94% have the right sign. The three thresholds meet the marks that were set beforehand, but those differences miss theirs, of 20%, so a comparison between elemental solids is rough."], "members": [{"member": "F from atom 63, with 1 bond to Si", "note": "F₂(SiH) leaves. Its own record lists doubts.", "r²SCAN": 4.26}, {"member": "H from atom 73, with 1 bond to Si", "r²SCAN": 4.36}, {"member": "Si from atom 59, with 4 bonds to F, H and Si", "note": "SiHF₂ leaves. Its own record lists doubts.", "r²SCAN": 5.08}, {"member": "Si(SiH)F₂ from atom 62, with 3 bonds to Si", "note": "A weaker kick tears the group apart, so this doesn't show how strongly its leading atom is held. Its own record lists doubts.", "r²SCAN": 24.3}, {"member": "SiHF₂ from atom 59, with 1 bond to Si", "r²SCAN": 4.28}]}, {"quantity": "the frozen removal energy, in eV", "methods_and_checks": ["In VASP, on few k-points. The energy to take the kicked atoms far away with every atom frozen, theirs and the slab's, as single points on the r²SCAN structure. The slab and the free atoms are each neutral, and each the lowest that a few starting spins led to. The other methods start from r²SCAN's electronic states, and only rVV10 has long-range dispersion. Nothing relaxes, so it's more than a desorption energy. It can't be measured."], "members": [{"member": "F from atom 63, with 1 bond to Si", "note": "Its own record lists doubts.", "r²SCAN": 6.57, "r²SCAN+rVV10": 6.61, "PBEsol": 6.9, "RPBE": 6.29, "HSE06": 6.44}, {"member": "H from atom 73, with 1 bond to Si", "r²SCAN": 3.9, "r²SCAN+rVV10": 3.91, "PBEsol": 3.86, "RPBE": 3.71, "HSE06": 3.87}, {"member": "Si from atom 59, with 4 bonds to F, H and Si", "note": "Its own record lists doubts.", "r²SCAN": 15.32, "r²SCAN+rVV10": 15.43, "PBEsol": 15.14, "RPBE": 13.98, "HSE06": 15.53}, {"member": "Si(SiH)F₂ from atom 62, with 3 bonds to Si", "note": "Its own record lists doubts.", "r²SCAN": 7.12, "r²SCAN+rVV10": 7.41, "PBEsol": 6.96, "RPBE": 6.1, "HSE06": 7.18}, {"member": "SiHF₂ from atom 59, with 1 bond to Si", "r²SCAN": 2.98, "r²SCAN+rVV10": 3.15, "PBEsol": 3.06, "RPBE": 2.6, "HSE06": 2.96}], "agreement": {"margin": 0.1, "all methods": {"on_each_member's_sign": {"agree": 5, "disagree": 0}, "on_each_pair's_order": {"agree": 9, "disagree": 1}}, "r²SCAN+rVV10 against r²SCAN": {"on_each_member's_sign": {"agree": 5, "disagree": 0}, "on_each_pair's_order": {"agree": 10, "disagree": 0}, "mean_difference": 0.124, "mean_absolute_difference_as_percent_of_the_mean_size": 1.7, "mean_absolute_difference_in_changes_between_members_as_percent_of_their_mean_size": 2.5}, "PBEsol against r²SCAN": {"on_each_member's_sign": {"agree": 5, "disagree": 0}, "on_each_pair's_order": {"agree": 9, "disagree": 0, "too_close_to_tell": 1}, "mean_difference": 0.006, "mean_absolute_difference_as_percent_of_the_mean_size": 2.2, "mean_absolute_difference_in_changes_between_members_as_percent_of_their_mean_size": 4.5}, "RPBE against r²SCAN": {"on_each_member's_sign": {"agree": 5, "disagree": 0}, "on_each_pair's_order": {"agree": 9, "disagree": 1}, "mean_difference": -0.642, "mean_absolute_difference_as_percent_of_the_mean_size": 8.9, "mean_absolute_difference_in_changes_between_members_as_percent_of_their_mean_size": 10.9}, "HSE06 against r²SCAN": {"on_each_member's_sign": {"agree": 5, "disagree": 0}, "on_each_pair's_order": {"agree": 10, "disagree": 0}, "mean_difference": 0.018, "mean_absolute_difference_as_percent_of_the_mean_size": 1.3, "mean_absolute_difference_in_changes_between_members_as_percent_of_their_mean_size": 2.8}}}]}